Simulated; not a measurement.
{"material": "amorphous Mg₀.₉Hf₀.₁O₁.₁ on monolayer WSe₂", "family": "amorphous insulators on monolayer channels", "design": {"channel": "WSe2", "host": "Mg", "guest": "Hf", "share": 0.1, "nitrogen": 0}, "what": "one periodic stack of amorphous Mg₀.₉Hf₀.₁O₁.₁ and monolayer WSe₂, with two interfaces", "formula": "Hf7Mg64W12H8O82Se24", "method": "A stack is periodic, with one perfect trigonal prismatic sheet of 12 formula units between the two faces of a film of the insulator. The film was melted and quenched alone by the learned potential PET-MAD, with every mass set to 25 u, and four hydrogens on each face, which extra anions balance (two H₂O in an oxide). Restraints kept it within 21 Å, the anions apart, and each hydrogen on an anion near its face. That potential, with D3's dispersion, laid the sheet on the film and set the stack's height. Then r²SCAN+rVV10 relaxed its atoms for up to about eight steps at Γ, and r²SCAN at one other k-point lined up the sheet and the film's middle by the potentials at their atoms. The insulator's edges are medians over 6 cells of the glass alone, which PET-MAD quenched and r²SCAN relaxed. They are from PBE0 with 1/ε∞ of exact exchange, in one snapshot of PET-MAD's zero-point and 300 K vibrations. The sheet is cut from the 2H crystal, as r²SCAN+rVV10 relaxes that. Its edges are the free sheet's in HSE06, each moved as spin–orbit coupling moves r²SCAN's. The code is our DFT code, but for the crystal, the spin–orbit shifts and the glass's ε∞, which are VASP's.", "check_against_measurements": {"summary": "This method failed its check, against 20 barriers for holes by photoemission on MoS₂ and WS₂ of one or more layers. A change of insulator was 1.31 eV off (root mean square), where 0.5 was allowed and predicting no change gives 1.28. The values were 1.0 eV off, and the worst, one each of TiO₂ and ZnO, 2.5 eV. Three changes of channel on silica were 0.95 eV off, against 0.57. Six conduction edges by internal photoemission were from 0.4 eV too low to 1.4 eV too high. These figures are from before hydrogen was tethered to the anions in the melt. The channel's gap, which the barrier for electrons subtracts, is unchecked, as are the density, the permittivity and the bonds.", "properties": {}}, "caveats": ["The barriers rest on the dipoles of the film's faces, which the potential and the assumed amount of hydrogen set, and the standard errors leave that out. The potential feels no long-range field, and nothing keeps a film unpolarised. So a stack's barriers are for the film's middle, between faces whose own can differ by 2 eV. An insulator that is grown on a sheet may meet it quite differently, and its screening of the sheet's gap isn't included.", "A stack has a gap if r²SCAN gives it over 0.3 eV at its one k-point. The others are averaged in, and the mean is unsound if they are the majority.", "By our own rule, a cell is partly crystallised if its cations' strongest Bragg peak is over half a perfect crystal's. Glassy ones have 0.15 to 0.4 of it, and some lie between.", "The hybrid's gaps of these glasses can miss those of real films by about 2 eV either way. Silica's is 9.9 eV against a measured 8.9 (Afanas'ev and Stesmans, 2000).", "The quick quench leaves defects in some films, such as molecules of water, or silicon with under four anions."], "this_stack": {"electron_barrier_ev": 2.229, "hole_barrier_ev": 1.862, "r2scan_gap_at_one_k_point_ev": 1.804}, "mean_of_all_stacks": {"electron_barrier_ev": 2.416, "hole_barrier_ev": 1.674, "percent_with_a_gap": 100.0}, "partly_crystallised": false, "strongest_bragg_peak_of_the_cations": 0.277, "closest_pair_across_without_hydrogen": {"atoms": "Se–Mg", "angstrom": 2.84}, "hydrogens_on_no_anion": 0, "oxygens_with_two_or_more_hydrogens": 0, "quench_ps": 14.7, "structure_from_learned_potential": {"lattice_angstrom": [[11.424, 0.0, 0.0], [-5.712, 9.894, 0.0], [0.0, 0.0, 24.124]], "sites_fractional": [["W", 0.1685, 0.6694, 0.0611], ["Se", 0.8334, 0.3331, 0.9918], ["Se", 0.8336, 0.3338, 0.1296], ["W", 0.3346, 0.0023, 0.0596], ["Se", 0.9988, 0.6687, 0.9949], ["Se", 0.9999, 0.6677, 0.1299], ["W", 0.1668, 0.1677, 0.0595], ["Se", 0.8364, 0.8368, 0.9916], ["Se", 0.835, 0.8365, 0.1304], ["W", 0.333, 0.502, 0.0601], ["Se", 0.0004, 0.168, 0.9912], ["Se", 0.0021, 0.1691, 0.1294], ["W", 0.5015, 0.8364, 0.0605], ["Se", 0.1666, 0.503, 0.9914], ["Se", 0.1667, 0.502, 0.1292], ["W", 0.5016, 0.3369, 0.0582], ["Se", 0.1667, 0.0, 0.9911], ["Se", 0.1696, 0.0043, 0.1293], ["W", 0.6703, 0.6715, 0.0605], ["Se", 0.333, 0.3359, 0.9905], ["Se", 0.3345, 0.3347, 0.127], ["W", 0.8347, 0.0017, 0.0608], ["Se", 0.5015, 0.6685, 0.9925], ["Se", 0.5014, 0.6691, 0.1294], ["W", 0.6679, 0.1678, 0.0599], ["Se", 0.3349, 0.8349, 0.9918], ["Se", 0.335, 0.8368, 0.1292], ["W", 0.8327, 0.4996, 0.0606], ["Se", 0.5016, 0.1685, 0.9901], ["Se", 0.5024, 0.1721, 0.1265], ["W", 0.0011, 0.8373, 0.0616], ["Se", 0.6692, 0.5049, 0.9906], ["Se", 0.6677, 0.5026, 0.1278], ["W", 0.0005, 0.3347, 0.0604], ["Se", 0.6682, 0.001, 0.9913], ["Se", 0.6673, 0.0018, 0.1298], ["Mg", 0.4797, 0.2892, 0.5136], ["Mg", 0.4605, 0.5008, 0.7134], ["O", 0.0851, 0.4277, 0.3256], ["O", 0.5664, 0.1853, 0.5582], ["O", 0.3306, 0.3881, 0.6473], ["Mg", 0.2224, 0.5514, 0.5495], ["O", 0.9342, 0.7067, 0.6531], ["O", 0.8693, 0.4705, 0.8765], ["O", 0.0957, 0.3677, 0.5943], ["O", 0.809, 0.332, 0.7787], ["Mg", 0.0216, 0.36, 0.4006], ["O", 0.8396, 0.3604, 0.5228], ["O", 0.132, 0.2412, 0.7556], ["Mg", 0.731, 0.0552, 0.3982], ["Mg", 0.8735, 0.047, 0.2822], ["Mg", 0.2414, 0.4123, 0.8031], ["Mg", 0.2893, 0.9727, 0.7101], ["O", 0.5894, 0.3347, 0.8458], ["Mg", 0.4545, 0.7721, 0.3529], ["O", 0.3272, 0.8176, 0.3926], ["Mg", 0.4824, 0.5343, 0.5955], ["O", 0.1011, 0.6339, 0.5636], ["Mg", 0.2581, 0.3915, 0.4584], ["Mg", 0.7168, 0.7998, 0.7959], ["O", 0.6185, 0.7403, 0.5376], ["Mg", 0.0198, 0.6514, 0.3319], ["Mg", 0.9396, 0.5256, 0.7993], ["Mg", 0.6771, 0.444, 0.3011], ["O", 0.4174, 0.3182, 0.4424], ["O", 0.8048, 0.5799, 0.7568], ["O", 0.3389, 0.4588, 0.5335], ["O", 0.2597, 0.2365, 0.844], ["O", 0.1101, 0.4611, 0.4707], ["O", 0.5901, 0.1183, 0.4367], ["O", 0.0141, 0.8893, 0.8174], ["O", 0.0919, 0.4668, 0.8081], ["O", 0.0503, 0.4959, 0.6896], ["O", 0.5956, 0.4558, 0.5547], ["O", 0.3178, 0.0268, 0.7932], ["O", 0.0478, 0.6557, 0.4184], ["O", 0.8706, 0.4956, 0.2844], ["Hf", 0.7836, 0.9491, 0.5407], ["Mg", 0.6769, 0.0187, 0.7147], ["Mg", 0.7661, 0.7732, 0.3326], ["O", 0.6089, 0.8975, 0.6453], ["Mg", 0.2181, 0.6419, 0.4337], ["O", 0.6663, 0.6533, 0.4352], ["Mg", 0.4431, 0.6965, 0.7905], ["Mg", 0.9729, 0.5465, 0.5005], ["O", 0.1304, 0.2602, 0.3993], ["O", 0.3254, 0.5573, 0.7352], ["Mg", 0.4635, 0.9665, 0.7914], ["Mg", 0.9576, 0.1951, 0.64], ["Mg", 0.0771, 0.6542, 0.6455], ["Mg", 0.412, 0.2188, 0.8123], ["Hf", 0.4555, 0.9275, 0.459], ["O", 0.5681, 0.6088, 0.7962], ["O", 0.8557, 0.8792, 0.6024], ["Mg", 0.75, 0.5586, 0.6765], ["O", 0.2667, 0.0227, 0.3407], ["Mg", 0.8551, 0.3583, 0.6971], ["O", 0.1106, 0.972, 0.7144], ["Mg", 0.9407, 0.7623, 0.5711], ["Mg", 0.4428, 0.4922, 0.2753], ["O", 0.1009, 0.2126, 0.5065], ["O", 0.6078, 0.8939, 0.7791], ["Mg", 0.8541, 0.6486, 0.4216], ["O", 0.7467, 0.8586, 0.2677], ["Mg", 0.1809, 0.8484, 0.8257], ["Hf", 0.9592, 0.788, 0.7455], ["Mg", 0.8911, 0.3272, 0.302], ["Mg", 0.0414, 0.957, 0.639], ["Hf", 0.9865, 0.0786, 0.4363], ["O", 0.6015, 0.9629, 0.5235], ["O", 0.1813, 0.7182, 0.288], ["Mg", 0.5679, 0.8156, 0.2537], ["O", 0.9243, 0.9339, 0.497], ["O", 0.3574, 0.7286, 0.4975], ["O", 0.3049, 0.1738, 0.5455], ["O", 0.8199, 0.1245, 0.5809], ["O", 0.4124, 0.0565, 0.2432], ["O", 0.5755, 0.8669, 0.4157], ["O", 0.3958, 0.5583, 0.4125], ["Mg", 0.1674, 0.2977, 0.3161], ["O", 0.9385, 0.7716, 0.35], ["O", 0.2851, 0.9361, 0.4823], ["O", 0.7138, 0.3732, 0.6582], ["Hf", 0.5286, 0.4847, 0.3929], ["O", 0.3245, 0.7728, 0.805], ["O", 0.8558, 0.1853, 0.7051], ["Mg", 0.5333, 0.236, 0.6942], ["Mg", 0.4796, 0.789, 0.5647], ["O", 0.5153, 0.9237, 0.2994], ["O", 0.1269, 0.0181, 0.4253], ["O", 0.1291, 0.9086, 0.5769], ["Mg", 0.1214, 0.075, 0.7916], ["Mg", 0.2836, 0.1824, 0.3912], ["O", 0.421, 0.6535, 0.288], ["O", 0.3559, 0.6427, 0.6142], ["O", 0.5871, 0.0793, 0.8521], ["Mg", 0.6302, 0.4789, 0.7912], ["O", 0.597, 0.2466, 0.3153], ["Mg", 0.6025, 0.0469, 0.5996], ["O", 0.7989, 0.1621, 0.2618], ["Mg", 0.7121, 0.7992, 0.6595], ["Mg", 0.1567, 0.0128, 0.5079], ["O", 0.5166, 0.3776, 0.2423], ["O", 0.0668, 0.1115, 0.2901], ["Mg", 0.2413, 0.2121, 0.6921], ["O", 0.2506, 0.4144, 0.2466], ["Hf", 0.7211, 0.2736, 0.8502], ["Mg", 0.0678, 0.967, 0.3298], ["O", 0.4004, 0.9162, 0.5931], ["O", 0.8593, 0.1656, 0.8481], ["O", 0.8411, 0.114, 0.4723], ["Mg", 0.1878, 0.6374, 0.7468], ["Mg", 0.9699, 0.2717, 0.7746], ["Mg", 0.4057, 0.8143, 0.6599], ["O", 0.6173, 0.578, 0.3197], ["O", 0.1561, 0.7368, 0.89], ["Mg", 0.6748, 0.2777, 0.3889], ["O", 0.0949, 0.1443, 0.6335], ["O", 0.86, 0.9904, 0.3721], ["O", 0.8156, 0.8387, 0.728], ["O", 0.7029, 0.46, 0.3925], ["Mg", 0.3281, 0.9029, 0.3013], ["O", 0.4755, 0.3421, 0.745], ["Mg", 0.5367, 0.6327, 0.8783], ["Mg", 0.4125, 0.2016, 0.2899], ["O", 0.8702, 0.6458, 0.5067], ["O", 0.6077, 0.6031, 0.6605], ["O", 0.0667, 0.7025, 0.7743], ["O", 0.8337, 0.2585, 0.3784], ["O", 0.3519, 0.563, 0.8583], ["O", 0.6805, 0.8157, 0.8747], ["Mg", 0.9707, 0.2884, 0.5275], ["O", 0.3526, 0.1345, 0.6632], ["Mg", 0.2172, 0.6183, 0.8606], ["Mg", 0.219, 0.4855, 0.6624], ["O", 0.3703, 0.3327, 0.3339], ["Mg", 0.1873, 0.8775, 0.4094], ["Mg", 0.6096, 0.1075, 0.272], ["Mg", 0.6817, 0.9781, 0.8565], ["Mg", 0.3675, 0.0737, 0.5911], ["Mg", 0.7055, 0.1716, 0.5044], ["Mg", 0.5276, 0.7052, 0.4611], ["O", 0.2393, 0.7842, 0.6886], ["Mg", 0.6912, 0.6198, 0.5128], ["Mg", 0.2328, 0.8194, 0.55], ["Mg", 0.7089, 0.373, 0.5761], ["Mg", 0.2232, 0.5719, 0.2778], ["Hf", 0.2194, 0.2802, 0.5755], ["O", 0.5218, 0.0535, 0.7132], ["H", 0.2119, 0.3518, 0.2164], ["H", 0.3772, 0.0343, 0.2063], ["H", 0.5351, 0.3707, 0.2041], ["H", 0.9019, 0.5282, 0.2474], ["H", 0.2599, 0.2341, 0.8839], ["H", 0.854, 0.5213, 0.9043], ["H", 0.9236, 0.1819, 0.8771], ["H", 0.0742, 0.7061, 0.9104]]}, "structure_after_r2scan": {"lattice_angstrom": [[11.424, 0.0, 0.0], [-5.712, 9.894, 0.0], [0.0, 0.0, 24.124]], "sites_fractional": [["W", 0.1751, 0.6778, 0.0614], ["Se", 0.8404, 0.3411, 0.9926], ["Se", 0.841, 0.3422, 0.1314], ["W", 0.3417, 0.0102, 0.0608], ["Se", 0.0053, 0.677, 0.9948], ["Se", 0.0075, 0.6763, 0.1313], ["W", 0.1751, 0.1765, 0.0607], ["Se", 0.8431, 0.8454, 0.9914], ["Se", 0.8419, 0.8445, 0.1324], ["W", 0.3393, 0.5093, 0.0611], ["Se", 0.0072, 0.1763, 0.9923], ["Se", 0.009, 0.1771, 0.1308], ["W", 0.5083, 0.845, 0.0612], ["Se", 0.1734, 0.5109, 0.9918], ["Se", 0.1743, 0.5114, 0.1306], ["W", 0.5087, 0.3455, 0.0598], ["Se", 0.1738, 0.0086, 0.9917], ["Se", 0.1759, 0.0118, 0.1308], ["W", 0.6787, 0.6805, 0.0614], ["Se", 0.3406, 0.3442, 0.991], ["Se", 0.3415, 0.3431, 0.129], ["W", 0.8411, 0.0087, 0.0619], ["Se", 0.5085, 0.6766, 0.9933], ["Se", 0.5085, 0.6771, 0.1303], ["W", 0.6753, 0.1759, 0.0615], ["Se", 0.3416, 0.8435, 0.9917], ["Se", 0.3415, 0.8436, 0.1305], ["W", 0.8404, 0.5083, 0.0617], ["Se", 0.509, 0.1771, 0.9913], ["Se", 0.5097, 0.18, 0.1287], ["W", 0.0069, 0.845, 0.0624], ["Se", 0.6768, 0.5131, 0.9913], ["Se", 0.6762, 0.5122, 0.1296], ["W", 0.0077, 0.3437, 0.0617], ["Se", 0.6757, 0.0098, 0.9921], ["Se", 0.6742, 0.0095, 0.1314], ["Mg", 0.4782, 0.2883, 0.5124], ["Mg", 0.4567, 0.4967, 0.7109], ["O", 0.0814, 0.4232, 0.3243], ["O", 0.5658, 0.1833, 0.5579], ["O", 0.3276, 0.3859, 0.6471], ["Mg", 0.2182, 0.5476, 0.5491], ["O", 0.9368, 0.7104, 0.6537], ["O", 0.8721, 0.4724, 0.8775], ["O", 0.092, 0.3639, 0.5936], ["O", 0.8083, 0.3307, 0.7773], ["Mg", 0.0157, 0.3531, 0.3995], ["O", 0.8373, 0.3575, 0.5218], ["O", 0.1346, 0.2409, 0.7566], ["Mg", 0.7256, 0.0491, 0.3966], ["Mg", 0.8713, 0.0441, 0.2813], ["Mg", 0.2443, 0.4136, 0.8043], ["Mg", 0.2945, 0.9762, 0.7119], ["O", 0.5949, 0.3408, 0.8467], ["Mg", 0.4495, 0.7581, 0.3547], ["O", 0.3233, 0.8136, 0.3909], ["Mg", 0.4816, 0.5347, 0.5942], ["O", 0.0987, 0.6325, 0.5633], ["Mg", 0.2547, 0.3874, 0.4573], ["Mg", 0.7269, 0.8077, 0.7992], ["O", 0.6122, 0.7345, 0.5385], ["Mg", 0.018, 0.6481, 0.3307], ["Mg", 0.9394, 0.5238, 0.7974], ["Mg", 0.6736, 0.4397, 0.3002], ["O", 0.4113, 0.3183, 0.4417], ["O", 0.8069, 0.5798, 0.7565], ["O", 0.3352, 0.4565, 0.5325], ["O", 0.2637, 0.2434, 0.8456], ["O", 0.1063, 0.4558, 0.4697], ["O", 0.5863, 0.1147, 0.4357], ["O", 0.0111, 0.8889, 0.8187], ["O", 0.0929, 0.4669, 0.8087], ["O", 0.0508, 0.4973, 0.6906], ["O", 0.5929, 0.4534, 0.5541], ["O", 0.3143, 0.0301, 0.7968], ["O", 0.0443, 0.6514, 0.4175], ["O", 0.8678, 0.4921, 0.2831], ["Hf", 0.7784, 0.9431, 0.5403], ["Mg", 0.6747, 0.0219, 0.7165], ["Mg", 0.767, 0.7714, 0.3298], ["O", 0.6063, 0.8985, 0.6478], ["Mg", 0.2151, 0.6369, 0.4327], ["O", 0.659, 0.6466, 0.4356], ["Mg", 0.4485, 0.701, 0.7901], ["Mg", 0.9705, 0.5436, 0.5001], ["O", 0.1256, 0.2542, 0.3982], ["O", 0.3279, 0.5592, 0.7358], ["Mg", 0.4649, 0.9709, 0.7952], ["Mg", 0.9537, 0.1897, 0.6383], ["Mg", 0.078, 0.6555, 0.6455], ["Mg", 0.4154, 0.2246, 0.8137], ["Hf", 0.4532, 0.9241, 0.4581], ["O", 0.5759, 0.6179, 0.7997], ["O", 0.8516, 0.8763, 0.6021], ["Mg", 0.7512, 0.5605, 0.6763], ["O", 0.2655, 0.0212, 0.3398], ["Mg", 0.8554, 0.3575, 0.6957], ["O", 0.1136, 0.973, 0.7151], ["Mg", 0.9385, 0.7614, 0.5697], ["Mg", 0.4387, 0.4862, 0.2733], ["O", 0.0967, 0.2037, 0.506], ["O", 0.614, 0.8994, 0.7823], ["Mg", 0.8508, 0.645, 0.4209], ["O", 0.748, 0.8554, 0.2636], ["Mg", 0.1801, 0.8491, 0.8287], ["Hf", 0.9616, 0.7887, 0.7459], ["Mg", 0.8882, 0.3234, 0.2995], ["Mg", 0.0391, 0.9525, 0.6393], ["Hf", 0.9801, 0.0716, 0.4357], ["O", 0.5973, 0.9587, 0.5229], ["O", 0.1795, 0.7148, 0.2861], ["Mg", 0.5677, 0.8123, 0.2555], ["O", 0.9127, 0.9238, 0.4947], ["O", 0.3525, 0.7246, 0.4967], ["O", 0.3057, 0.1736, 0.5456], ["O", 0.8162, 0.1201, 0.5795], ["O", 0.4122, 0.0491, 0.2431], ["O", 0.5721, 0.8612, 0.4162], ["O", 0.3905, 0.5596, 0.4091], ["Mg", 0.1646, 0.2942, 0.3156], ["O", 0.9374, 0.7686, 0.3481], ["O", 0.2832, 0.9339, 0.4813], ["O", 0.7144, 0.3749, 0.6577], ["Hf", 0.525, 0.4826, 0.3914], ["O", 0.3277, 0.776, 0.8065], ["O", 0.8565, 0.1848, 0.7043], ["Mg", 0.5351, 0.24, 0.6953], ["Mg", 0.4736, 0.7855, 0.5637], ["O", 0.5189, 0.9202, 0.3021], ["O", 0.1228, 0.0134, 0.4245], ["O", 0.1262, 0.9074, 0.5756], ["Mg", 0.1268, 0.0748, 0.7932], ["Mg", 0.2787, 0.1797, 0.3907], ["O", 0.4173, 0.6484, 0.2856], ["O", 0.3521, 0.6399, 0.614], ["O", 0.5883, 0.0829, 0.8565], ["Mg", 0.6323, 0.4847, 0.7915], ["O", 0.5941, 0.2421, 0.3137], ["Mg", 0.6015, 0.0444, 0.5987], ["O", 0.797, 0.1591, 0.2575], ["Mg", 0.7102, 0.7998, 0.6611], ["Mg", 0.1587, 0.0147, 0.5072], ["O", 0.5127, 0.3721, 0.2409], ["O", 0.0656, 0.1093, 0.2874], ["Mg", 0.2363, 0.2067, 0.6915], ["O", 0.2463, 0.4101, 0.2445], ["Hf", 0.7237, 0.2759, 0.8489], ["Mg", 0.0672, 0.965, 0.328], ["O", 0.3983, 0.9139, 0.5932], ["O", 0.8614, 0.1707, 0.849], ["O", 0.8382, 0.1125, 0.4701], ["Mg", 0.1896, 0.64, 0.7474], ["Mg", 0.9731, 0.2713, 0.7733], ["Mg", 0.402, 0.8091, 0.6594], ["O", 0.6139, 0.5759, 0.3179], ["O", 0.1515, 0.7312, 0.8934], ["Mg", 0.6714, 0.2733, 0.3876], ["O", 0.0928, 0.1404, 0.6327], ["O", 0.8562, 0.9855, 0.3693], ["O", 0.8168, 0.8375, 0.7288], ["O", 0.6978, 0.4558, 0.3905], ["Mg", 0.3289, 0.8969, 0.3047], ["O", 0.478, 0.3466, 0.7461], ["Mg", 0.54, 0.6388, 0.8793], ["Mg", 0.4081, 0.1943, 0.2895], ["O", 0.8674, 0.6423, 0.5059], ["O", 0.6069, 0.6028, 0.6601], ["O", 0.0683, 0.7034, 0.7773], ["O", 0.8285, 0.2521, 0.3751], ["O", 0.3542, 0.5654, 0.8607], ["O", 0.6855, 0.8228, 0.8801], ["Mg", 0.9681, 0.2839, 0.5262], ["O", 0.3553, 0.1361, 0.6638], ["Mg", 0.2199, 0.6206, 0.8599], ["Mg", 0.2168, 0.4833, 0.6625], ["O", 0.3669, 0.3291, 0.3325], ["Mg", 0.1824, 0.873, 0.4094], ["Mg", 0.6081, 0.1025, 0.2721], ["Mg", 0.6855, 0.9836, 0.8584], ["Mg", 0.3694, 0.0749, 0.5916], ["Mg", 0.7029, 0.1681, 0.5036], ["Mg", 0.5209, 0.6987, 0.4617], ["O", 0.2396, 0.786, 0.6897], ["Mg", 0.6888, 0.6174, 0.5127], ["Mg", 0.2304, 0.8184, 0.5493], ["Mg", 0.7072, 0.3713, 0.5755], ["Mg", 0.2195, 0.5677, 0.2768], ["Hf", 0.2173, 0.2779, 0.5749], ["O", 0.5232, 0.0616, 0.7193], ["H", 0.1975, 0.3371, 0.2188], ["H", 0.3662, 0.0144, 0.2087], ["H", 0.5318, 0.3586, 0.2035], ["H", 0.901, 0.5275, 0.2465], ["H", 0.2666, 0.2448, 0.8855], ["H", 0.8328, 0.5169, 0.8979], ["H", 0.9289, 0.1922, 0.8772], ["H", 0.0558, 0.6786, 0.8996]]}, "definitions": "The barrier for holes is the channel's valence edge less the insulator's, and that for electrons is the insulator's conduction edge less the channel's. By our own rule, the glass's valence edge passes over one filled level for every 20 anions, which in oxides usually puts it 0.2 to 0.7 eV under the highest, and with nitrogen can put it further. Its conduction edge passes over up to as many empty levels that are spread over fewer than ten atoms.", "run_times": ["r²SCAN and HSE06 on the channel in our DFT code, 2 runs (3 to 12 atoms): 24 to 45 s each on 16 vCPUs (AMD EPYC, Intel Xeon).", "melt, quench and vibrations of the glass with PET-MAD, 6 runs (126 atoms): 3,063 to 3,180 s each on 4 vCPUs (AMD EPYC).", "r²SCAN relaxation of the glass in our DFT code, 6 runs (126 atoms): 109 to 370 s each on 16 vCPUs (AMD EPYC, Intel Xeon).", "levels of the glass in our DFT code, once with HSE06 and twice with dielectric-dependent PBE0, 6 runs (126 atoms): 371 to 721 s each on 16 vCPUs (AMD EPYC).", "melt and quench of the film with PET-MAD, 16 runs (161 atoms): 1,849 to 4,138 s each on 4 vCPUs (AMD EPYC, Intel Xeon).", "relaxation of the sheet on the film with PET-MAD and D3, 16 runs (197 atoms): 452 to 980 s each on 4 vCPUs (AMD EPYC).", "r²SCAN+rVV10 relaxation of the stack in our DFT code, 16 runs (197 atoms): 108 to 332 s each on 16 vCPUs (AMD EPYC, Intel Xeon)."]}